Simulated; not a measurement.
{"formula": "Ba3Cu3Zn8", "space_group": "Immm", "property": "orbital make-up of the electronic states", "method": {"name": "r²SCAN, with Löwdin's projections of the states", "program": "our DFT code", "known_error": "In our tests on 61 crystals, our DFT code and VASP agreed within 0.05 eV on a centre and 1 point on a share nine times in ten, but another choice of orbitals often changes a share by 10 to 60% of itself, and typically moves a centre by 0.1 eV, or by 0.3 for an early metal's d and 0.7 for a metal's p."}, "notes": ["Our DFT code projects the states on free atoms' orbitals, made orthogonal by Löwdin's method, and our own script averages over energy, so counts and shares are approximate.", "A shell's centre is the mean energy of the middle 80% of its filled states, over all its element's atoms, and its marks are the means around their 10% and 90% points. Its count includes its share of the bonds, so a formally empty shell has one too.", "In our tests against measurement (in arXiv:1505.05245 and arXiv:2007.11150), r²SCAN put the d states of Zn and Cd 1.6 to 3.2 eV too high.", "Energies are from the Fermi level, and states are counted down to −12 eV, or −17 for Ba 5p and Zn 3d. A shell may have gaps between its marks, so its centre is a mean and needn't be a level. Weight in a distant band can pull a mark far out, and the centre too.", "Densities of states are of both spins, and are converged to about 5%, except beside narrow peaks and in dips. Those at the Fermi level are averaged over about 0.1 eV, so beside a steep edge they take in its tail.", "The empty d shell of Ba is projected on for the shares, and not for the counts.", "The d shell of Ba is wide enough to take in part of the neighbours' states, so its weight at the Fermi level can be too high.", "These states are calculated without spin–orbit coupling, which would split Ba 5p."], "caution": "Some of these results are doubtful; see the notes after them.", "structure": {"cell": {"a": 4.374, "b": 11.34, "c": 12.356}, "sites": [["Ba", "2a", 0, 0, 0], ["Ba", "4i", 0, 0, 0.316], ["Cu", "2d", 0.5, 0, 0.5], ["Cu", "4h", 0, 0.2534, 0.5], ["Zn", "8l", 0, 0.288, 0.1], ["Zn", "8l", 0, 0.2993, 0.3067]], "relaxed_in": "r²SCAN", "starting_structure": "a guess, made by putting other elements into a known structure and scaling its cell"}, "values": {"filled_shells": {"Ba 5p": {"electrons_per_atom": 6.0, "centre_eV": -14.01, "lower_mark_eV": -14.5, "upper_mark_eV": -13.7}, "Cu 3d": {"electrons_per_atom": 9.8, "centre_eV": -2.99, "lower_mark_eV": -3.5, "upper_mark_eV": -2.6}, "Zn 3d": {"electrons_per_atom": 10.0, "centre_eV": -7.38, "lower_mark_eV": -7.9, "upper_mark_eV": -7.0}}, "states_at_the_fermi_level_per_eV_per_atom": 0.51, "mean_states_per_eV_per_atom_in_ranges_from_the_fermi_level": {"−1.5 to 0 eV": 0.4, "−0.3 to 0 eV": 0.57, "0 to 0.3 eV": 0.49, "0 to 1.5 eV": 0.49}, "shares_at_the_fermi_level_percent": {"Ba 5d": 40, "Cu 3d": 3, "Zn 3d": 1, "the rest": 56}, "states_at_the_fermi_level_per_eV_per_atom_of_its_element": {"Ba 5d": 0.94, "Cu 3d": 0.078, "Zn 3d": 0.008}}, "ground_state": {"method": "r²SCAN", "program": "our DFT code", "energy_above_hull_meV_per_atom": 72, "magnetic_order": "none"}, "notes_on_the_results": {"notes": ["Within 1.5 eV of the Fermi level the density of states, per eV and atom and averaged over about 0.1 eV, is highest (0.60) at +1.25 eV. Within 1.5 eV of the Fermi level it is lowest (0.27) at −1.30 eV.", "The rest of the states lies in shells that aren't named, such as most elements' outer s, or in no orbital, as between the atoms. At the Fermi level it is so large that the named shells are a poor description. Most metals' empty p shells aren't projected on, so their neighbours' counts and shares take in part of that weight.", "The remaining notes are on the crystal's structure and ground state.", "The crystal's relaxation moved far from the starting structure."]}, "run_times": {"this_property": ["Our DFT code, r²SCAN single point with density of states, 2 runs (14 atoms, 9×9×9 k-mesh, 16×16×16 k-mesh for the density of states): 3.4 to 4.3 min each on 16 vCPUs (Intel Xeon).", "Of these, the runs added for the analysis of the shells (methods run: r²SCAN) used 55 vCPU-minutes.", "Of these, the runs added for the analysis of the Fermi level (methods run: r²SCAN) used 70 vCPU-minutes.", "A calculation may also rest on runs that weren't added for it."]}}